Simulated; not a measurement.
{"formula": "C24H42Br2N2S2Si2", "space_group": "P-1", "property": "relaxed structure and formation energy", "method": {"name": "r²SCAN+rVV10", "program": "dft", "known_error": "On molecular and organic crystals with hydrogen in our tests, none with a Hubbard U, it put 14 formation energies 0.1 eV per atom below their measured enthalpies, and made volumes 5% too small, on average. Its competing phases and elements may have used any of our builds. Put on one zero, their energies agreed within 0.13 meV per atom in nine of ten, but about one magnetic run in fifty ended in another state."}, "notes": ["The hull is built from a list of measured and predicted phases of these elements, in the same method. Most of those were relaxed by a learned potential and then loosely by DFT, which in a few left the potential's cell as it was.", "The formation energy leaves out zero-point energy, which matters with so much hydrogen.", "The cohesive energy is relative to free atoms, and not to free molecules.", "An organic compound can lie far above the hull and still keep, since its bonds change only over high barriers.", "The groups are judged by their atoms' distances, and leave out bonds to metals.", "A label such as H1 counts that element's sites, in the structure's order.", "Our list of phases has no other structure of this formula, so none was compared.", "In a crystal of molecules, the gap in r²SCAN+rVV10 was typically 35 to 45% narrower than by G₀W₀ in our tests."], "values": {"formation_energy_eV_per_atom": -0.112, "energy_above_hull_meV_per_atom": 180, "cohesive_energy_eV_per_atom": 4.32, "band_gap_eV": 2.76, "gap_is_direct": false, "least_direct_gap_eV": 2.83, "density_g_per_cm3": 1.51, "volume_Å3_per_atom": 9.52, "magnetic_order": "none", "covalent_groups_of_non_metals_per_formula_unit": {"C24H42Br2N2S2Si2": 1}, "dimensions_of_bonding": 0, "is_polar": false, "nearest_neighbours_Å": {"H–C": 1.09, "N–C": 1.32, "C–C": 1.39, "C–S": 1.73, "C–Br": 1.88, "Si–C": 1.89}, "neighbours": {"N": "2 C at 1.32 and 1.35 Å (111° apart)", "H1, H2, H3, H4, H5, H6, H7, H8, H9, H10, H11, H12, H13, H14, H15, H16, H17, H18, H19, H20 and H21": "1 C at 1.09 to 1.10 Å", "Si": "4 C at 1.89 Å [SiC₄ tetrahedron, angles 107 to 116°]", "C1, C5 and C7": "1 H at 1.10 Å, 2 C at 1.53 Å (C–C–C 110 to 111°) and 1 Si at 1.89 Å", "C2, C3, C6, C9, C10 and C11": "3 H at 1.09 to 1.10 Å and 1 C at 1.53 Å", "C4": "1 N at 1.32 Å, 1 S at 1.73 Å and 1 Si at 1.89 Å", "C8": "1 N at 1.35 Å, 1 C at 1.39 Å (N–C–C 118°) and 1 Br at 1.88 Å", "C12": "2 C at 1.39 and 1.44 Å (130° apart) and 1 S at 1.74 Å", "S": "2 C at 1.73 and 1.74 Å (91° apart)", "Br": "1 C at 1.88 Å"}, "lowest_mixture_of_other_formulas": [{"formula": "CH4", "space_group": "I-43m", "share_of_atoms": 0.642, "formation_energy_eV_per_atom": -0.258, "structure_is_from": "the Materials Project"}, {"formula": "C", "share_of_atoms": 0.196}, {"formula": "NH4Br", "space_group": "P-43m", "share_of_atoms": 0.081, "formation_energy_eV_per_atom": -0.6, "structure_is_from": "the Materials Project"}, {"formula": "Si2S3Br2", "space_group": "P-1", "share_of_atoms": 0.047, "formation_energy_eV_per_atom": -0.805, "structure_is_by_analogy": true}, {"formula": "Si3N4", "space_group": "P6_3/m", "share_of_atoms": 0.024, "formation_energy_eV_per_atom": -1.343, "structure_is_from": "the Materials Project"}, {"formula": "SiS2", "space_group": "P2_1/c", "share_of_atoms": 0.01, "formation_energy_eV_per_atom": -0.753, "structure_is_from": "the Materials Project"}], "energy_above_that_mixture_meV_per_atom": 180}, "structure": {"cell": {"a": 7.45, "b": 7.767, "c": 13.93, "alpha": 95.3, "beta": 91.71, "gamma": 118.28}, "sites": [["N", "2i", 0.1447, 0.2327, 0.3521], ["H", "2i", 0.0375, 0.1244, 0.822], ["H", "2i", 0.0121, 0.1171, 0.0639], ["H", "2i", 0.0875, 0.771, 0.1076], ["H", "2i", 0.1258, 0.4081, 0.6125], ["H", "2i", 0.0864, 0.4585, 0.0523], ["H", "2i", 0.1344, 0.2072, 0.6586], ["H", "2i", 0.1589, 0.7675, 0.2815], ["H", "2i", 0.1782, 0.3651, 0.8829], ["H", "2i", 0.1994, 0.929, 0.8154], ["H", "2i", 0.2287, 0.1973, 0.1461], ["H", "2i", 0.2591, 0.2462, 0.0248], ["H", "2i", 0.3047, 0.4505, 0.7097], ["H", "2i", 0.2802, 0.7872, 0.9542], ["H", "2i", 0.2782, 0.8514, 0.6472], ["H", "2i", 0.4048, 0.691, 0.8779], ["H", "2i", 0.39, 0.7465, 0.146], ["H", "2i", 0.4288, 0.7566, 0.6974], ["H", "2i", 0.4644, 0.6136, 0.0616], ["H", "2i", 0.4737, 0.5858, 0.1857], ["H", "2i", 0.5072, 0.9471, 0.9047], ["H", "2i", 0.4978, 1.0065, 0.7254], ["Si", "2i", 0.0145, 0.4211, 0.2206], ["C", "2i", 0.0058, 0.6595, 0.2481], ["C", "2i", 0.0323, 0.2611, 0.8427], ["C", "2i", 0.148, 0.3527, 0.6788], ["C", "2i", 0.1611, 0.3995, 0.3276], ["C", "2i", 0.1665, 0.4332, 0.1124], ["C", "2i", 0.166, 0.2376, 0.0854], ["C", "2i", 0.2399, 0.8109, 0.7999], ["C", "2i", 0.2831, 0.2663, 0.4257], ["C", "2i", 0.3637, 0.8087, 0.8892], ["C", "2i", 0.3672, 0.8579, 0.7124], ["C", "2i", 0.385, 0.6044, 0.1274], ["C", "2i", 0.4181, 0.4605, 0.4622], ["S", "2i", 0.3528, 0.6056, 0.3969], ["Br", "2i", 0.2775, 0.044, 0.4718]], "relaxed_in": "r²SCAN+rVV10", "before_relaxation": {"source": "a measured one from the Crystallography Open Database", "space_group": "P-1", "cell": {"a": 7.609, "b": 7.836, "c": 14.006, "alpha": 96.08, "beta": 91.38, "gamma": 116.78}, "sites": [["N", "2i", 0.1556, 0.2376, 0.3528], ["H", "2i", 0.0392, 0.1459, 0.8178], ["H", "2i", 0.0483, 0.1373, 0.0718], ["H", "2i", 0.0676, 0.7532, 0.1178], ["H", "2i", 0.088, 0.378, 0.6112], ["H", "2i", 0.1016, 0.4521, 0.0595], ["H", "2i", 0.1306, 0.223, 0.6597], ["H", "2i", 0.146, 0.7544, 0.2795], ["H", "2i", 0.1636, 0.3627, 0.8694], ["H", "2i", 0.1824, 0.9147, 0.8102], ["H", "2i", 0.2456, 0.2156, 0.1418], ["H", "2i", 0.2593, 0.2531, 0.0314], ["H", "2i", 0.2646, 0.4485, 0.6935], ["H", "2i", 0.2645, 0.8067, 0.9436], ["H", "2i", 0.2667, 0.8616, 0.6555], ["H", "2i", 0.3693, 0.7029, 0.8798], ["H", "2i", 0.3704, 0.724, 0.141], ["H", "2i", 0.3756, 0.744, 0.6918], ["H", "2i", 0.4506, 0.6028, 0.0722], ["H", "2i", 0.4524, 0.5914, 0.1856], ["H", "2i", 0.4635, 0.9332, 0.8958], ["H", "2i", 0.4636, 0.9703, 0.7267], ["Si", "2i", 0.0239, 0.4217, 0.2229], ["C", "2i", 0.0111, 0.6566, 0.2519], ["C", "2i", 0.0352, 0.2679, 0.8375], ["C", "2i", 0.1308, 0.3487, 0.6712], ["C", "2i", 0.1698, 0.4018, 0.329], ["C", "2i", 0.1723, 0.4326, 0.1152], ["C", "2i", 0.1823, 0.2424, 0.0876], ["C", "2i", 0.2174, 0.8064, 0.7968], ["C", "2i", 0.2927, 0.2716, 0.4264], ["C", "2i", 0.3398, 0.8129, 0.8872], ["C", "2i", 0.342, 0.8494, 0.7099], ["C", "2i", 0.3802, 0.6031, 0.1298], ["C", "2i", 0.4196, 0.4606, 0.4621], ["S", "2i", 0.3538, 0.6035, 0.3977], ["Br", "2i", 0.2898, 0.0531, 0.4715]]}}, "measured": ["Measured at 100 K: a = 7.609 Å, b = 7.836 Å, c = 14.006 Å, α = 96.08°, β = 91.38° and γ = 116.78° (Getmanenko et al., Organic letters, 2010; COD 1502962). The relaxed volume is 4.7% smaller. In the measured cell, the relaxed fractional coordinates put every atom but H within 0.21 Å of its measured place, and every H within 0.38 Å. A measured place of H is often rough, above all where it was found with X-rays, which hardly see H and put it too near the atom that it is bonded to."], "notes_on_the_results": {"notes": ["DFT reaches this structure both by itself and after a learned potential has taken the relaxation's first steps. No distortion of lower symmetry was looked for, except any that an order of spins or orbitals brings, so the crystal may be unstable against one.", "The strongest bonds, judged by their lengths, form separate H₄₂Si₂C₂₄N₂S₂Br₂ groups, and the shortest contact between those is H–H at 2.25 Å. Between atoms other than H it is C–C at 3.54 Å.", "The formation energy is relative to N₂ molecules, H₂ molecules, diamond Si, graphite, orthorhombic S₈ and solid Br₂.", "The SiS₂ in the mixture lies 7 meV per atom below a measured form, which is in space group Ibam (COD 1010272).", "No moments survive from a start with parallel spins.", "The band gap is indirect, from a point near k = (0.34, 0.32, −0.54) to the zone-boundary point k = (0, 0, 0.5). The least direct gap lies at a point near k = (0.22, −0.21, 0.36). Here k is in the reciprocal axes of the conventional cell."]}, "run_times": {"relaxation_and_ground_state": ["The learned potential PET-MAD, first guess at the structure, which DFT may not use (74 atoms): 60 s on 4 vCPUs (AMD EPYC).", "r²SCAN+rVV10 single point, 2 runs (74 atoms, 18 k-points, spin-polarised): 17 to 21 s each on 16 vCPUs (AMD EPYC).", "r²SCAN+rVV10 relaxation, 4 runs (74 atoms): from 12 s (18 k-points, 2 steps) to 62 s (12 k-points, 11 steps) on 16 vCPUs, summing to 2.4 min.", "r²SCAN+rVV10 single point with band energies, 2 runs (74 atoms, 18 k-points): 20 s (bands at 37 k-points) and 28 s (bands at 72 k-points) on 16 vCPUs (AMD EPYC).", "Together these used 65 vCPU-minutes."]}}